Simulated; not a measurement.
{"formula": "Na2ZnV2O7", "space_group": "P-42_1m", "property": "Seebeck coefficient against doping and temperature", "of": {"carriers": "holes"}, "method": {"name": "Boltzmann equation at a constant relaxation time, on HSE06's bands with spin–orbit coupling, as our own script fitted them to its levels and r²SCAN's", "program": "The DFT code and BoltzTraP2 26.3.1", "known_error": "In our only tests with gaps over 1 eV in r²SCAN, on three oxides and TiCoSb, whose gaps reach 2.2 eV, it fell short of all 14 measured coefficients, typically by a third. Our checks add no k-points between the lines that a note describes, so a value can occasionally be off by several times what they show, above all where many bands cross near an edge, as in a supercell."}, "notes": ["Each mass is that of one parabolic band with as many holes and the same conductivity or Seebeck coefficient.", "The values without an axis are for grains of all orientations side by side.", "While one sign of carrier conducts, the coefficient depends on how the relaxation time changes with energy, and not on its length. The second set of values has scattering in proportion to the density of states, which in doped crystals missed measurements by more, nearly always falling short, and sometimes had the wrong sign.", "Doping only moves the Fermi level in the static crystal's bands, which is crude at 10²¹ per cm³. Phonon drag and polarons are left out, and whether the crystal can be so doped or so heated isn't calculated.", "The remaining notes are on the crystal's structure and ground state.", "In a chromate or an alkali metal's vanadate, the gap in r²SCAN can be too wide, as four were by 15 to 23% in our tests."], "caution": "Some of these results are doubtful; see the notes after them.", "values": {"net_doping_per_cm3": [1e+18, 1e+19, 1e+20, 1e+21], "seebeck_coefficient_microvolt_per_K": {"300 K": [691, 492, 296, 114], "600 K": [763, 565, 367, 173], "900 K": [803, 604, 406, 210]}, "seebeck_coefficient_with_scattering_by_density_of_states_microvolt_per_K": {"300 K": [652, 454, 258, 79], "600 K": [727, 529, 331, 143], "900 K": [770, 572, 374, 180]}, "seebeck_coefficient_by_axis_microvolt_per_K": {"a": {"300 K": [686, 487, 290, 102], "600 K": [751, 552, 354, 160], "900 K": [793, 595, 397, 202]}, "c": {"300 K": [696, 498, 301, 125], "600 K": [774, 575, 377, 184], "900 K": [810, 612, 413, 216]}}, "conductivity_over_relaxation_time_1e18_per_ohm_m_s": {"300 K": [0.0062, 0.062, 0.62, 6.0], "600 K": [0.0055, 0.055, 0.55, 5.2], "900 K": [0.0047, 0.047, 0.47, 4.5]}, "conductivity_over_relaxation_time_by_axis_1e18_per_ohm_m_s": {"a": {"300 K": [0.0046, 0.046, 0.46, 4.3], "600 K": [0.0038, 0.038, 0.38, 3.4], "900 K": [0.0031, 0.031, 0.31, 2.8]}, "c": {"300 K": [0.0094, 0.094, 0.94, 9.4], "600 K": [0.009, 0.09, 0.89, 8.7], "900 K": [0.008, 0.08, 0.8, 7.7]}}, "fermi_level_below_the_valence_band_top_eV": {"300 K": [-0.15, -0.09, -0.02, 0.07], "600 K": [-0.34, -0.22, -0.1, 0.04], "900 K": [-0.56, -0.38, -0.2, -0.01]}, "conductivity_mass_in_electron_masses": {"300 K": [4.5, 4.5, 4.5, 4.7], "600 K": [5.1, 5.1, 5.1, 5.4], "900 K": [5.9, 5.9, 6.0, 6.3]}, "seebeck_mass_in_electron_masses": {"300 K": [4.6, 4.6, 4.6, 4.2], "600 K": [4.0, 4.0, 4.0, 3.8], "900 K": [3.7, 3.7, 3.6, 3.5]}, "highest_power_factor_over_relaxation_time_1e10_W_per_m_K2_s": {"300 K": 8.3, "600 K": 16, "900 K": 20}, "doping_at_that_power_factor_per_cm3": {"300 K": 6e+20, "600 K": 1e+21, "900 K": 1e+21}, "seebeck_coefficient_at_that_power_factor_microvolt_per_K": {"300 K": 156, "600 K": 173, "900 K": 210}, "gap_of_these_bands_eV": 4.9}, "structure": {"cell": {"a": 8.248, "c": 5.062}, "sites": [["Na", "4e", 0.1639, 0.6639, 0.4915], ["Zn", "2a", 0, 0, 0], ["V", "4e", 0.3548, 0.8548, 0.0776], ["O", "2c", 0, 0.5, 0.7975], ["O", "4e", 0.3526, 0.8526, 0.7527], ["O", "8f", 0.0954, 0.171, 0.7924]], "relaxed_in": "r²SCAN", "starting_structure": "a calculated one from the Materials Project"}, "ground_state": {"method": "r²SCAN", "program": "dft", "energy_above_hull_meV_per_atom": 12, "magnetic_order": "none"}, "notes_on_the_results": {"notes": ["The bands are r²SCAN's, corrected by a fit to HSE06's own levels at 36 k-points. Near the edges the fit misses a point that is left out of it by about 5 meV, on average.", "The bands have a gap of 4.90 eV, against a gap of 3.58 eV in r²SCAN with spin–orbit coupling.", "Within 0.3 eV of their top, the valence bands have maxima at Z (one valley) and at R (2 valleys, 0.09 eV lower). Valleys with a barrier of under 15 meV between them count as one. Where two bands cross, the interpolation can make the crossing look like a valley.", "The sums count the calculated bands' states within 1.2 eV of the band edges, with BoltzTraP2's limit on the Fermi function's argument (fd._FD_XMAX) set to 60. For the second set, our script finds the mean squared velocity at each energy in bins of 0.005 meV, on up to eight randomly shifted k-meshes.", "BoltzTraP2 interpolated the bands from 160 k-points that symmetry leaves distinct, and misses further points near the edges by about 1 meV. The crystal's lattice planes lie up to 8.2 Å apart, so each k-point near a band edge was put on a line of 16 across the zone, at right angles to those planes. As a check, the sums were repeated with lines of half as many, with other random shifts. That changes the given tables of Seebeck coefficients and conductivities by 4% or less, with a coefficient's size taken as at least 86 μV/K and at most 500.", "The highest power factor is sought among the dopings of 10¹⁷ to 10²¹ per cm³ that give the coefficient the carriers' own sign, and leave the Fermi level within 0.5 eV of the gap. At 600 and 900 K it is still rising at one of those limits."]}, "run_times": {"this_property": ["r²SCAN+SOC single point with band energies, 4 runs (24 atoms, 24 k-points): from 19 s (bands at 6 k-points) to 52 s (bands at 33 k-points) on 16 vCPUs, summing to 2.0 min.", "Gaussian-process model of a hybrid's correction to the bands, 3 runs: 1 to 2 s each on 4 vCPUs (Intel Xeon), summing to 5 s.", "HSE06+SOC single point with band energies, 4 runs (24 atoms, 12 k-points, light settings): from 65 s (bands at 6 k-points) to 2.5 min (bands at 9 k-points) on 32 vCPUs (AMD EPYC), summing to 7.1 min.", "r²SCAN+SOC single point with band energies, 2 runs (24 atoms, 24 k-points): 95 s (bands at 65 k-points) and 98 s (bands at 64 k-points) on 16 vCPUs (Intel Xeon).", "BoltzTraP2, band interpolation and Boltzmann transport, 2 runs (24 atoms, 46 bands): 46 s (76 irreducible k-points) and 52 s (160 irreducible k-points) on 4 vCPUs (AMD EPYC).", "BoltzTraP2, band interpolation and search for valleys (24 atoms, 46 bands, 37 irreducible k-points): 4 s on 4 vCPUs (AMD EPYC).", "Together these used 5.3 vCPU-hours."]}}